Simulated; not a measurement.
{"formula": "Yb4Mn2Sn5", "space_group": "C2/m", "property": "magnetic ground state among collinear orders", "method": {"name": "r²SCAN", "program": "dft", "known_error": "On metals of V to Ni other than oxides and halides in our tests, it told rightly whether a magnet has a net moment or is an antiferromagnet in 82 of 96, made strong magnets' net moments 14% too large on average, and gave moments to 13 of 22 that have no magnetic order. Its competing phases and elements may have used any of our builds. Put on one zero, their energies agreed within 0.13 meV per atom in nine of ten, but about one magnetic run in fifty ended in another state."}, "notes": ["The moments are spins alone, and a site's is that within a sphere whose radius is about 0.4 of its atom's shortest bond.", "A label such as Yb1 counts that element's sites, in the structure's order.", "The values with spin–orbit coupling rest on a further run, with no atom moved and the spins started along c. All the others leave it out.", "r²SCAN binds trivalent Yb too weakly, by about 0.6 eV for each Yb atom beyond its usual error, and divalent YbCl₂ by 0.4, in our tests against measurement. It also puts Yb's filled 4f levels too high, which narrows the gap of a compound of divalent Yb or closes it.", "Plain r²SCAN's moments in the antiferromagnetic metals that we tested were about right where the measured ones are large, but 1 to 2 μB too high where those are about 2 μB or less. Plain r²SCAN also gives moments, small or large, to many metals that have no magnetic order."], "caution": "Some of these results are doubtful; see the notes after them.", "structure": {"cell": {"a": 16.74, "b": 4.538, "c": 7.612, "beta": 105.87}, "sites": [["Yb", "4i", 0.352, 0, 0.0677], ["Yb", "4i", 0.423, 0, 0.6432], ["Mn", "4i", 0.2245, 0, 0.6064], ["Sn", "2a", 0, 0, 0], ["Sn", "4i", 0.0685, 0, 0.6577], ["Sn", "4i", 0.1941, 0, 0.2317]], "relaxed_in": "r²SCAN", "starting_structure": "a calculated one from the Materials Project"}, "values": {"magnetic_order": "antiferromagnetic", "kind_of_order_is_decided_in_this_method": true, "net_moment_μB_per_formula_unit": 0.0, "site_moments_μB": {"Yb1": [0.08, -0.08], "Yb2": [0.06, -0.06], "Mn": [4.04, -4.04]}, "with_spin_orbit": {"sizes_of_spin_moments_μB": {"Mn": 4.03}}, "without_it_on_the_same_k_points": {"sizes_of_spin_moments_μB": {"Mn": 4.04}}, "list_of_orders": [{"order": "the ground state's order (spins opposed in all of the Mn–Mn pairs at 3.10 Å, all at 6.24 Å and all at 7.17 Å)", "energy_meV_per_magnetic_atom": -102}, {"order": "spins opposed in all of the Mn–Mn pairs at 3.10 Å, all at 6.24 Å and none at 7.17 Å", "energy_meV_per_magnetic_atom": -101}, {"order": "spins opposed in all of the Mn–Mn pairs at 3.10 Å, none at 6.24 Å and all at 7.17 Å", "energy_meV_per_magnetic_atom": -93}, {"order": "spins opposed in all of the Mn–Mn pairs at 3.10 Å, none at 6.24 Å and none at 7.17 Å", "energy_meV_per_magnetic_atom": -93}, {"order": "parallel spins", "energy_meV_per_magnetic_atom": 0}]}, "ground_state": {"method": "r²SCAN", "program": "dft", "energy_above_hull_meV_per_atom": 0}, "notes_on_the_results": {"notes": ["By their coarse meshes of k-points, the list's energies can be several meV off.", "Spins are opposed in all of the Mn–Mn pairs at 3.04 Å. The spins form alternating (110) layers, 2.0 to 2.4 Å apart.", "This is the lowest state found from ten collinear starts. The list's distances and energies, per Mn, are from rougher runs with fewer k-points, on the structure relaxed from parallel spins. With the two compared states relaxed and with the full k-points, this state lies 107 meV per Mn below parallel spins. The list leaves out further states, from −69 up.", "Spin–orbit coupling takes the ground state's density of states at the Fermi level from 0.72 to 2.74 per eV per atom. So large a change may come from a sharp peak, and is then unreliable."]}}